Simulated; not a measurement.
{"formula": "U2Cr30P19", "space_group": "P-6", "property": "orbital make-up of the electronic states", "method": {"name": "r²SCAN, with Löwdin's projections of the states", "program": "our DFT code", "known_error": "In our tests on 61 crystals, our DFT code and VASP agreed within 0.05 eV on a centre and 1 point on a share nine times in ten, but another choice of orbitals often changes a share by 10 to 60% of itself, and typically moves a centre by 0.1 eV, or by 0.3 for an early metal's d and 0.7 for a metal's p."}, "notes": ["Our DFT code projects the states on free atoms' orbitals, made orthogonal by Löwdin's method, and our own script averages over energy, so counts and shares are approximate.", "A shell's centre is the mean energy of the middle 80% of its filled states, over all its element's atoms, and its marks are the means around their 10% and 90% points. Its count includes its share of the bonds, so a formally empty shell has one too.", "Energies are from the Fermi level, and states are counted down to −12 eV, or −17 for U 6d, Cr 3d and P 3p. A shell may have gaps between its marks, so its centre is a mean and needn't be a level. Weight in a distant band can pull a mark far out, and the centre too.", "In reality the 5f states of U are much changed by spin–orbit coupling and by correlation, which are left out, so their figures are only a rough guide.", "Densities of states are of both spins, and are converged to about 5%, except beside narrow peaks and in dips. Those at the Fermi level are averaged over about 0.1 eV, so beside a steep edge they take in its tail.", "The rest of the states lies in shells that aren't named, such as most elements' outer s, or in no orbital, as between the atoms. Most metals' empty p shells aren't projected on, so their neighbours' counts and shares take in part of that weight.", "The d shell of U is wide enough to take in part of the neighbours' states, so its weight in the filled states and at the Fermi level can be too high.", "The remaining notes are on the crystal's structure and ground state.", "r²SCAN puts the magnetic metals Cr, Fe and Co too low in energy beside many of their compounds, so one that has been made can seem unstable, most of all where that element is among its competing phases.", "A partly filled 5f shell has several states in r²SCAN, and a calculation can end in one that is up to 0.1 eV per atom above the lowest, with another gap and another ranking of the magnetic orders. In our tests, r²SCAN's volumes for metals with moments on uranium ran from 4% too small to 7% too large.", "DFT can miss strong correlation in the 5f bands of uranium, so the real states at the Fermi level may be quite different.", "r²SCAN can give a metal moments that are too large, or that the real one lacks, and can choose the wrong order.", "r²SCAN's large moments on Cr made several metals' volumes over 5% too large in our tests."], "caution": "The crystal's structure or ground state is in some doubt; see the notes after the results.", "values": {"filled_shells": {"U 6d": {"electrons_per_atom": 3.0, "centre_eV": null, "lower_mark_eV": null, "upper_mark_eV": -0.7}, "U 5f": {"electrons_per_atom": 3.0, "centre_eV": -0.76, "lower_mark_eV": -3.0, "upper_mark_eV": -0.2}, "Cr 3d": {"electrons_per_atom": 5.2, "centre_eV": -2.26, "lower_mark_eV": -5.6, "upper_mark_eV": -0.5}, "P 3p": {"electrons_per_atom": 3.7, "centre_eV": -4.74, "lower_mark_eV": -6.7, "upper_mark_eV": -2.2}}, "states_at_the_fermi_level_per_eV_per_atom": 0.55, "mean_states_per_eV_per_atom_in_ranges_from_the_fermi_level": {"−1.5 to 0 eV": 0.91, "−0.3 to 0 eV": 0.66, "0 to 0.3 eV": 0.59, "0 to 1.5 eV": 0.77}, "shares_at_the_fermi_level_percent": {"Cr 3d": 73, "U 5f": 11, "P 3p": 7, "U 6d": 2, "the rest": 6}, "states_at_the_fermi_level_per_eV_per_atom_of_its_element": {"U 6d": 0.3, "U 5f": 1.54, "Cr 3d": 0.68, "P 3p": 0.11}}, "structure": {"cell": {"a": 14.855, "c": 3.493}, "sites": [["U", "1a", 0, 0, 0], ["U", "1d", "1/3", "2/3", 0.5], ["Cr", "3j", 0.0767, 0.2688, 0], ["Cr", "3j", 0.1732, 0.4908, 0], ["Cr", "3j", 0.2716, 0.1337, 0], ["Cr", "3j", 0.4034, 0.0474, 0], ["Cr", "3j", 0.4842, 0.264, 0], ["Cr", "3k", 0.021, 0.8448, 0.5], ["Cr", "3k", 0.0603, 0.5383, 0.5], ["Cr", "3k", 0.1475, 0.7508, 0.5], ["Cr", "3k", 0.3793, 0.3119, 0.5], ["Cr", "3k", 0.5804, 0.1959, 0.5], ["P", "1e", "2/3", "1/3", 0], ["P", "3j", 0.0364, 0.7511, 0], ["P", "3j", 0.1763, 0.6533, 0], ["P", "3j", 0.4984, 0.4294, 0], ["P", "3k", 0.078, 0.3827, 0.5], ["P", "3k", 0.16, 0.0188, 0.5], ["P", "3k", 0.3942, 0.1528, 0.5]], "relaxed_in": "r²SCAN", "starting_structure": "a calculated one from the Materials Project"}, "ground_state": {"method": "r²SCAN", "program": "our DFT code", "energy_above_hull_meV_per_atom": 39, "magnetic_order": "ferrimagnetic", "kind_of_order_is_decided_in_this_method": false}, "notes_on_the_results": {"notes": ["Part of U 6d lies far down, among the s bands, which pull its lower mark down to −10.5 eV, and can pull its centre too, which comes out at −3.95 eV, so neither is given as a value.", "Within 1.5 eV of the Fermi level the density of states, per eV and atom and averaged over about 0.1 eV, is highest (1.11) at −1.20 eV. It stays above half of that from −2.83 to −0.03 eV, which reaches beyond those 1.5 eV. Within 1.5 eV of the Fermi level it is lowest (0.54) at +0.05 eV.", "The remaining notes are on the crystal's structure and ground state.", "The ground state's moments on uranium are the spins alone, without the orbital moments that spin–orbit coupling brings. The real moments on uranium, and their order, may be quite different, and in many such metals they vanish.", "The magnetic order is undecided, since the lowest states are too close to rank with confidence.", "In its magnetic order, a distortion strains the crystal by up to 0.2% and shifts atoms by up to 0.08 Å, which is averaged out in the structure that is given."]}, "run_times": {"this_property": ["Our DFT code, r²SCAN single point with density of states (51 atoms, 90 k-points, 475-point k-mesh for the density of states, spin-polarised): 66 min on 16 vCPUs (Intel Xeon)."]}}